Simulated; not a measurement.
{"formula": "Cs2Yb2BiP", "space_group": "P4mm", "property": "band gap", "method": {"name": "HSE06, without phonons or spin–orbit coupling, but for the values that name the coupling", "program": "dft", "known_error": "In our tests on two compounds of divalent ytterbium, HSE06's gap without spin–orbit coupling was 0.3 and 0.85 eV narrower than the measured one."}, "notes": ["The change that spin–orbit coupling makes to the gap is from HSE06 made self-consistent with it.", "HSE06 puts ytterbium's filled 4f levels too high, so a gap that starts from them is too narrow, and far too narrow with the coupling.", "The remaining notes are on the crystal's structure and ground state.", "r²SCAN binds trivalent Yb too weakly, by about 0.6 eV for each Yb atom beyond its usual error, and divalent YbCl₂ by 0.4, in our tests against measurement.", "r²SCAN puts ytterbium's filled 4f states too high, so the real gap may be much wider than r²SCAN's."], "structure": {"cell": {"a": 5.16, "c": 8.598}, "sites": [["Cs", "1a", 0, 0, 0], ["Cs", "1b", 0.5, 0.5, 0.2554], ["Yb", "2c", 0.5, 0, 0.6553], ["Bi", "1a", 0, 0, 0.4414], ["P", "1b", 0.5, 0.5, 0.8012]], "relaxed_in": "r²SCAN+rVV10", "starting_structure": "a calculated one from the Open Quantum Materials Database"}, "values": {"band_gap_eV": 1.47, "gap_type": "indirect", "valence_top_at": "M", "conduction_bottom_at": "Γ", "least_direct_gap_eV": 1.56, "least_direct_gap_at": "Γ", "band_gap_with_spin_orbit_eV": 1.03, "least_direct_gap_with_spin_orbit_eV": 1.07}, "ground_state": {"method": "r²SCAN+rVV10", "program": "dft", "energy_above_hull_meV_per_atom": 111, "band_gap_eV": 0.1, "band_gap_with_spin_orbit_eV": 0.0, "magnetic_order": "none"}, "notes_on_the_results": {"notes": ["The remaining notes are on the crystal's structure and ground state.", "Spin–orbit coupling takes the ground state's density of states at the Fermi level from 0.00 to 10.47 per eV per atom."]}, "run_times": {"this_property": ["HSE06 single point with band energies, 2 runs (6 atoms): 54 s (64 k-points, bands at 1 k-point) and 3.9 min (75 k-points, bands at 6 k-points) on 16 vCPUs (Intel Xeon).", "HSE06+SOC single point with band energies (6 atoms, 75 k-points, bands at 1 k-point): 8.2 min on 16 vCPUs (Intel Xeon).", "Together these used 3.5 vCPU-hours."]}}